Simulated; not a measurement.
{"material": "amorphous Ta₅₅Ba₁₉Ge₁₅Si₁₁ oxide", "family": "optical oxide films and glasses", "design": {"base": "Ta", "second": "Ge", "second_percent": 15, "third": "Ba", "third_percent": 19, "fourth": "Si", "fourth_percent": 11}, "nominal_atomic_percent": {"Ba": 6.16, "Ge": 4.86, "O": 67.59, "Si": 3.57, "Ta": 17.83}, "method": "One cell of this glass, which learned potentials quenched from the melt and DFT then relaxed. One cell's values scatter about the glass's. Springs kept the hot anions from pairing. So fast a quench leaves more disorder than a real glass has, and the composition may really crystallise or unmix. VASP then calculated the cells in r²SCAN+rVV10 at one k-point, without spin. A learned potential proposes how the ions follow a strain or a field, and directions in which it slides are pinned. That can leave one cell's modulus a fifth too high. The moduli are Voigt's averages, an upper bound. Neighbours are counted within 1.32 times the cation's usual distance to its three nearest anions, and their means are over the cations. The mean bond length averages each kind of bond's median. The formation energy is from the elements' crystals and molecules, with no correction. The electrons' responses are plain r²SCAN's. The spectrum is of independent electrons on a finer mesh, with the empty bands raised by HSE06's shift. Tauc's line is fitted where α is 30,000 to 200,000 per cm, and no gap is given where it ends well below the cells' lowest transitions. The index is at 633 nm, from ε∞ in a finite field, with that spectrum's dispersion.", "check_against_measurements": {"summary": "Against measurements on dense films and bulk glasses of oxides and oxynitrides, this method's mean error, and its root-mean-square error in a change, were: density 1% low and 5% (45 cases); Young's modulus 18% low and 21% (29 cases); index 1% high and 3% (34 cases); dielectric constant κ 3% low and 37% (76 cases); Tauc gap 13% low and 23% (31 cases, and 1 with no value). Over amorphous materials of all sorts, they were 1% high and 2% for 50 bond lengths, and 1% high and 13% for 53 coordination numbers. No formation energy or thermal conductivity was compared.", "properties": {"density": {"bar": "met", "least_change_taken_as_resolved": "12%"}, "Young's modulus": {"bar": "missed, with an error in a change of 21% (23% among films), against a bar of 11% and 64% for predicting no change", "least_change_taken_as_resolved": "26%"}, "refractive index": {"bar": "missed, with an error in a change of 4.1% among films, against a bar of 3.5% and 19% for predicting no change", "least_change_taken_as_resolved": "7%"}, "dielectric constant κ": {"bar": "missed, with an error in a change of 37% (45% among films), against a bar of 15% and 90% for predicting no change", "least_change_taken_as_resolved": "57%"}, "Tauc gap": {"bar": "missed, with an error in a change of 23%, against a bar of 9% and 39% for predicting no change", "least_change_taken_as_resolved": "26%"}, "mean bond length": {"bar": "missed, with an error in a change of 2.7% among films, against a bar of 2% and 22% for predicting no change", "least_change_taken_as_resolved": "4%"}, "mean coordination number": {"bar": "missed, with an error in a change of 13% (15% among films), against a bar of 10% and 69% for predicting no change", "least_change_taken_as_resolved": "17%"}}}, "atoms_in_the_cell": {"Ba": 6, "Ge": 5, "O": 69, "Si": 4, "Ta": 18}, "density_g_per_cm3": 5.81, "youngs_modulus_gpa": 52.546, "mean_coordination": 5.515, "mean_bond_length_angstrom": 2.121, "formation_energy_ev_per_atom": -2.892, "static_dielectric_constant": 11.946, "refractive_index": 1.831, "tauc_gap_ev": 5.058, "bulk_modulus_gpa": 43.402, "shear_modulus_gpa": 20.238, "electronic_dielectric_constant": 3.252, "hse06_gap_between_levels_at_gamma_ev": 4.974, "failures": [], "structure_from_the_learned_potential": {"cubic_cell_side_angstrom": 11.761, "positions_angstrom": {"Ba": [[2.165, 2.9, 9.603], [1.067, 9.287, 3.738], [3.202, 1.859, 5.482], [8.81, 1.083, 0.473], [8.378, 5.086, 1.747], [8.301, 8.08, 4.72]], "Ge": [[10.918, 3.14, 6.448], [8.153, 8.992, 8.001], [4.755, 10.126, 3.904], [2.273, 7.17, 11.729], [2.697, 7.592, 8.714]], "O": [[4.861, 4.491, 5.931], [6.477, 5.52, 0.027], [9.982, 3.772, 11.713], [1.746, 8.553, 0.921], [7.545, 3.871, 4.231], [2.937, 9.291, 8.063], [4.387, 4.048, 0.825], [6.082, 11.455, 10.681], [2.023, 4.618, 5.512], [4.496, 2.614, 3.125], [9.243, 2.187, 9.654], [3.973, 6.975, 11.575], [7.082, 0.6, 8.408], [6.882, 1.43, 3.101], [6.444, 6.397, 4.456], [11.604, 4.333, 2.505], [4.589, 2.149, 10.813], [7.142, 6.951, 9.442], [4.472, 7.507, 8.929], [11.297, 1.37, 0.762], [8.229, 0.323, 5.161], [0.2, 4.412, 10.378], [2.028, 1.93, 2.862], [7.877, 10.008, 9.37], [9.246, 2.618, 6.091], [1.596, 5.753, 0.601], [8.45, 5.869, 6.19], [8.781, 4.078, 8.169], [1.326, 10.307, 10.711], [3.555, 11.573, 9.543], [5.005, 9.882, 5.651], [9.518, 5.712, 9.705], [4.204, 7.308, 6.222], [1.694, 3.17, 0.725], [8.183, 10.379, 0.995], [8.162, 7.747, 2.157], [10.643, 6.234, 0.788], [9.539, 0.601, 7.506], [7.145, 3.002, 0.52], [6.781, 2.915, 6.844], [4.705, 0.149, 3.888], [6.228, 9.619, 3.068], [2.471, 4.877, 3.086], [6.271, 8.308, 11.649], [1.443, 0.692, 8.218], [0.43, 10.241, 7.846], [3.389, 9.333, 3.359], [11.143, 4.43, 5.307], [3.614, 10.366, 0.271], [3.487, 4.739, 8.068], [0.286, 1.85, 6.032], [1.305, 10.997, 1.58], [6.485, 5.402, 7.559], [1.738, 11.288, 5.54], [9.275, 7.696, 7.919], [11.302, 3.451, 8.119], [1.954, 6.733, 7.417], [6.66, 3.046, 9.396], [5.513, 10.222, 8.363], [10.661, 11.038, 5.549], [2.405, 0.907, 11.575], [5.097, 4.896, 9.835], [0.377, 6.81, 4.057], [4.232, 2.322, 7.829], [6.748, 8.23, 7.151], [8.555, 9.992, 6.61], [5.016, 0.716, 1.319], [9.547, 2.132, 3.097], [1.682, 7.538, 10.098]], "Si": [[6.602, 11.055, 9.21], [2.039, 10.088, 0.442], [5.311, 1.235, 2.81], [9.216, 11.417, 6.233]], "Ta": [[11.641, 4.8, 0.582], [4.34, 0.298, 11.288], [6.796, 5.039, 5.554], [0.67, 5.057, 4.049], [7.108, 9.037, 1.436], [8.189, 2.128, 8.018], [5.647, 6.765, 10.637], [10.184, 3.949, 9.771], [3.277, 5.608, 6.473], [1.937, 10.759, 8.989], [1.232, 1.215, 1.253], [3.074, 3.512, 2.038], [8.271, 2.074, 4.293], [8.285, 6.0, 8.203], [5.794, 3.63, 11.253], [5.356, 3.729, 8.076], [0.382, 11.737, 6.61], [4.949, 8.815, 7.18]]}}, "structure_relaxed_by_dft": {"cubic_cell_side_angstrom": 11.739, "positions_angstrom": {"Ba": [[2.154, 2.922, 9.589], [0.943, 9.345, 3.758], [3.145, 1.857, 5.456], [8.796, 1.073, 0.464], [8.338, 5.105, 1.733], [8.273, 8.05, 4.709]], "Ge": [[10.925, 3.146, 6.446], [8.134, 8.924, 8.003], [4.67, 10.117, 3.882], [2.26, 7.169, 11.715], [2.686, 7.579, 8.677]], "O": [[4.855, 4.454, 5.917], [6.467, 5.521, 11.727], [9.987, 3.733, 11.708], [1.764, 8.544, 0.953], [7.601, 3.842, 4.205], [2.929, 9.282, 8.036], [4.362, 4.038, 0.787], [6.112, 11.459, 10.654], [2.002, 4.588, 5.501], [4.479, 2.648, 3.105], [9.241, 2.166, 9.629], [3.96, 6.957, 11.544], [7.114, 0.569, 8.343], [6.848, 1.422, 3.14], [6.434, 6.336, 4.416], [11.566, 4.32, 2.523], [4.593, 2.153, 10.741], [7.12, 6.996, 9.379], [4.465, 7.494, 8.9], [11.293, 1.32, 0.689], [8.203, 0.292, 5.208], [0.187, 4.457, 10.36], [2.01, 1.98, 2.871], [7.881, 9.969, 9.359], [9.257, 2.577, 6.087], [1.6, 5.734, 0.598], [8.44, 5.837, 6.167], [8.815, 4.056, 8.12], [1.339, 10.298, 10.746], [3.559, 11.523, 9.534], [4.953, 9.898, 5.634], [9.395, 5.663, 9.776], [4.206, 7.29, 6.196], [1.648, 3.192, 0.731], [8.169, 10.379, 1.033], [8.099, 7.745, 2.156], [10.612, 6.232, 0.812], [9.624, 0.568, 7.492], [7.138, 3.01, 0.519], [6.795, 2.9, 6.802], [4.621, 0.168, 3.852], [6.144, 9.609, 3.043], [2.468, 4.937, 3.086], [6.243, 8.322, 11.591], [1.402, 0.692, 8.27], [0.399, 10.213, 7.88], [3.283, 9.321, 3.382], [11.107, 4.448, 5.311], [3.651, 10.359, 0.299], [3.497, 4.739, 8.039], [0.311, 1.854, 6.021], [1.354, 11.005, 1.625], [6.483, 5.374, 7.534], [1.736, 11.269, 5.598], [9.279, 7.637, 7.91], [11.322, 3.454, 8.121], [1.941, 6.708, 7.382], [6.679, 3.036, 9.355], [5.512, 10.196, 8.353], [10.665, 10.988, 5.505], [2.447, 0.942, 11.585], [5.106, 4.886, 9.784], [0.349, 6.837, 4.055], [4.225, 2.291, 7.811], [6.739, 8.221, 7.086], [8.597, 9.927, 6.628], [5.042, 0.75, 1.297], [9.564, 2.0, 3.1], [1.68, 7.547, 10.075]], "Si": [[6.616, 11.026, 9.184], [2.075, 10.078, 0.489], [5.281, 1.253, 2.805], [9.234, 11.354, 6.236]], "Ta": [[11.607, 4.788, 0.594], [4.357, 0.311, 11.256], [6.809, 4.986, 5.531], [0.662, 5.08, 4.046], [7.057, 9.045, 1.424], [8.211, 2.103, 7.979], [5.625, 6.785, 10.587], [10.162, 3.936, 9.753], [3.277, 5.595, 6.432], [1.92, 10.727, 9.011], [1.235, 1.228, 1.256], [3.052, 3.555, 2.032], [8.281, 2.022, 4.296], [8.266, 5.971, 8.194], [5.792, 3.634, 11.212], [5.345, 3.709, 8.042], [0.354, 11.719, 6.649], [4.932, 8.815, 7.15]]}}, "run_times": ["melt and quench on the learned potential PET-MAD-S 1.6 (with VASP's single points, to correct its pressure), 6 runs (99 to 102 atoms): 7,231 to 9,898 s each on 4 vCPUs (AMD EPYC).", "r²SCAN+rVV10 relaxation in VASP, 6 runs (99 to 102 atoms): 1,099 to 3,183 s each on 16 vCPUs (AMD EPYC).", "r²SCAN response to a field in VASP, 4 runs (99 to 102 atoms): 1,517 to 4,054 s each on 16 vCPUs (AMD EPYC, Intel Xeon).", "r²SCAN+rVV10 force constants in VASP, 4 runs (99 to 102 atoms): 1,159 to 2,604 s each on 16 vCPUs (AMD EPYC, Intel Xeon).", "r²SCAN+rVV10 elastic constants in VASP, 6 runs (99 to 102 atoms): 1,693 to 3,395 s each on 16 vCPUs (AMD EPYC).", "HSE06 levels in VASP, 4 runs (99 to 102 atoms): 218 to 445 s each on 16 vCPUs (AMD EPYC).", "r²SCAN optical spectrum in VASP, 4 runs (99 to 102 atoms): 822 to 1,632 s each on 16 vCPUs (AMD EPYC).", "r²SCAN response to a field in VASP (again, by damped steps, as the Born charges had missed their sum rule) (101 atoms): 2,562 s on 16 vCPUs (AMD EPYC)."]}